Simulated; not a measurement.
{"formula": "AgAsOS", "space_group": "P2_1", "property": "elastic stiffness", "method": {"name": "r²SCAN, from the stresses under strains of about 1% with the atoms relaxed, at 0 K", "program": "dft", "known_error": "In our tests of r²SCAN on semiconductors and insulators without moments, the bulk modulus was typically 6% from the measured one (167 crystals), and the shear modulus 4%, mostly too high (57)."}, "notes": ["The constants are the independent ones, in Voigt's notation, with x along a and y in the plane of a and b.", "The first three moduli are a polycrystal's, as Hill's means of Reuss's and Voigt's bounds, and they give the sound speeds and the Debye temperature. The hydrostatic bulk modulus is a single crystal's, in the limit of zero pressure. The minimum conductivity is Cahill's estimate of what vibrations alone would carry in the same solid fully disordered, at high temperature, and isn't the crystal's.", "An elastically stable crystal can still have unstable vibrations.", "The remaining notes are on the crystal's structure and ground state.", "r²SCAN puts Cu's and Ag's filled d levels too high, so such a compound's gap is typically 0.6 to 1.1 eV too narrow, and can close."], "caution": "Some of these results are doubtful; see the notes after them.", "structure": {"cell": {"a": 6.328, "b": 4.58, "c": 11.564, "beta": 98.45}, "sites": [["Ag", "2a", 0.028, 0, 0.2024], ["Ag", "2a", 0.3717, 0.6631, 0.9495], ["As", "2a", 0.1645, 0.3381, 0.4767], ["As", "2a", 0.4237, 0.051, 0.7129], ["O", "2a", 0.0827, 0.9628, 0.4762], ["O", "2a", 0.3302, 0.3524, 0.6156], ["S", "2a", 0.1303, 0.9922, 0.8013], ["S", "2a", 0.3861, 0.8477, 0.1513]], "relaxed_in": "r²SCAN", "starting_structure": "a calculated one from the Open Quantum Materials Database"}, "values": {"bulk_modulus_GPa": 21.4, "shear_modulus_GPa": 7.6, "young_modulus_GPa": 20.4, "poisson_ratio": 0.34, "elastically_stable": true, "elastic_constants_GPa": {"C11": 49.8, "C12": 23.2, "C13": 18.4, "C22": 57.1, "C23": 12.1, "C33": 31.2, "C44": 8.5, "C55": 7.0, "C66": 11.4, "C15": -3.4, "C25": 0.3, "C35": 9.6, "C46": 4.7}, "density_g_per_cm3": 4.63, "hydrostatic_bulk_modulus_GPa": 15.5, "bulk_modulus_bounds_GPa": [15.5, 27.3], "shear_modulus_bounds_GPa": [4.2, 11.0], "universal_anisotropy_index": 8.9, "bulk_over_shear_modulus": 2.82, "young_moduli_along_x_y_z_GPa": [17.2, 45.7, 7.0], "linear_compressibilities_along_x_y_z_per_TPa": [-19.6, 10.4, 73.8], "longitudinal_sound_speed_km_per_s": 2.61, "transverse_sound_speed_km_per_s": 1.28, "mean_sound_speed_km_per_s": 1.44, "debye_temperature_K": 156, "minimum_lattice_thermal_conductivity_W_per_m_K": 0.38}, "ground_state": {"method": "r²SCAN", "program": "dft", "energy_above_hull_meV_per_atom": 46, "magnetic_order": "none"}, "notes_on_the_results": {"notes": ["The crystal is so anisotropic that its polycrystal's moduli are only a rough guide."]}, "run_times": {"this_property": ["r²SCAN relaxation in a fixed cell for the elastic constants, 9 runs (16 atoms, 72 k-points): from 19 s (4 steps) to 67 s (8 steps) on 16 vCPUs (AMD EPYC), summing to 6.2 min."]}}